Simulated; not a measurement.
{"formula": "Ga2Sn2S5", "space_group": "Pna2_1", "property": "the gap and the moments in a hybrid functional", "method": {"name": "a hybrid functional, starting from the crystal as relaxed in r²SCAN", "program": "dft", "settings": {"hybrid": "B3LYP"}, "run_in": "B3LYP", "as_run": ["The DFT code calculated the crystal as relaxed in r²SCAN, with no atom moved, in B3LYP, which has 20% exact exchange at every range, with parameters fitted to molecules."], "in_general": "Bands and any moments are made self-consistent in the hybrid from the ground state's magnetic order, with atoms held and without spin–orbit coupling. The less a crystal screens, the more exact exchange it needs. In our tests against 125 nonmagnetic solids' measured gaps, HSE06 was mostly nearer where PBE0 gave under 5 eV, which averaged 0.5 too wide. PBE0 was nearer above. Beyond 6.5 eV both fell short. The DFT code gives the levels and the moments, and our own scripts find the band edges among them."}, "notes": ["The DFT code calculated the crystal as relaxed in r²SCAN, with no atom moved, in B3LYP, which has 20% exact exchange at every range, with parameters fitted to molecules."], "structure": {"cell": {"a": 12.554, "b": 6.328, "c": 10.973}, "sites": [["Ga", "4a", 0.1815, 0.1546, 0], ["Ga", "4a", 0.2307, 0.6471, 0.1663], ["Sn", "4a", 0.0215, 0.4469, 0.5256], ["Sn", "4a", 0.0377, 0.0496, 0.297], ["S", "4a", 0.0059, 0.1438, 0.0588], ["S", "4a", 0.0597, 0.6469, 0.2416], ["S", "4a", 0.1736, 0.9802, 0.8157], ["S", "4a", 0.2131, 0.4904, 0.6424], ["S", "4a", 0.228, 0.4956, 0.9799]], "relaxed_in": "r²SCAN", "starting_structure": "a measured one from the Crystallography Open Database"}, "values": {"band_gap_by_B3LYP_in_eV": 2.82}, "notes_on_the_results": {"notes": ["Band gap (B3LYP): 2.82 eV, indirect, from a point near k = (0, 0.16, 0) to a point near k = (0.36, 0.32, 0.02). At their nearest, the two edges' k-points lie 0.24 Å⁻¹ apart. The least direct gap is 2.89 eV, at a point near k = (0, 0.27, 0). r²SCAN's own gap is 1.98 eV, and its least direct gap is 2.06 eV. Here k is in the reciprocal axes of the conventional cell."]}, "run_times": {"this_calculation": ["B3LYP single point with band energies (36 atoms, 8 k-points, bands at 7 k-points): 2.1 min on 32 vCPUs (AMD EPYC)."]}}